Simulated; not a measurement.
{"material": "amorphous SiO₂/largely crystalline HfO₂ with an oxide layer of 75% Ce and 25% Al", "family": "dipole layers between amorphous silica and largely crystalline hafnia", "design": {"dopant": "Al", "codopant": "Ce", "share": 75}, "added_cations_1e14_per_cm2": {"Al": 1.81, "Ce": 5.44}, "method": "Learned potentials made this structure. NEP89 quenched the two films, and PET-MAD relaxed them, and then, with every mass set to 25 u, melted the middle of the stack at 5000 K, held it at 3200 K for 4.5 ps, cooled it to 1400 K in 9 ps and then to 100 K, and relaxed it. r²SCAN at 500 eV (PAW, Γ point, dipole correction) then relaxed it for up to 12 steps, towards 0.12 eV/Å. Atoms tagged 0 stayed where the potentials put them, and those tagged 2 moved as one body. The undoped stacks' and crystalline oxides' values were calculated beforehand in the DFT code, with the same PAW files. A threshold shift is the vacuum step of a blank, which is the same stack with a layer of HfO₂, less this stack's.", "check_against_measurements": "This method missed its check: for six elements, differences between mean shifts were 0.32 V off, where 0.25 was allowed and predicting no change gives 0.44. That supports a large change's direction, and not its size. The other quantities are unchecked. Measured with Al alone, in other stacks: +40 mV for each 10¹⁴/cm² (Suarez-Segovia et al., IEEE Electron Device Letters), and +0.12 V for 0.56 nm of its oxide (Zheng et al., IEEE Transactions on Electron Devices, 2022). No measured shift was compared for Ce.", "limits": "There is no silicon channel, gate metal or fixed charge, and the layer was put at the interface by hand. The potentials have no explicit long-range electrostatics. PET-MAD's energies favour large dipoles more than r²SCAN's do, so it probably exaggerates differences between layers. The slab's free faces can set its gap. The melt's height is fixed by an assumed volume for each oxide, which the added thickness mostly repeats.", "note": "This is one small glass. Its step scatters from glass to glass by 0.6 to 1.2 V, depending on the layer, so only the mean of many is a prediction. A state's shares are as the DFT code divides it among the atoms, and another division would give other shares.", "zero_of_the_shifts": "The blank only adds HfO₂ to HfO₂, which should shift nothing, yet its vacuum step lies 0.26 ± 0.05 V from that of the stack with no layer, for an unknown cause. So the zero of these shifts is unsure by about that much, and those from the blank were mostly more negative than the measured ones.", "threshold_shift_of_all_cells_V": {"mean": -0.369, "standard_error": 0.062, "cells": 121, "mean_from_the_stack_with_no_layer": -0.102}, "r2SCAN": {"vacuum_step_hafnia_less_silica_eV": -1.226, "slab_gap_eV": 1.434, "highest_filled_state_shares": {"O": 0.95, "Si": 0.0, "Hf": 0.04, "Al": 0.0, "Ce": 0.0}, "lowest_empty_state_shares": {"O": 0.03, "Si": 0.0, "Hf": 0.0, "Al": 0.0, "Ce": 0.97}, "threshold_shift_V": -0.599, "largest_force_left_eV_per_angstrom": 0.104, "dopants": {"Al": {"effective_coordination_number": 4.33, "oxygen_bond_angstrom": 1.799, "share_of_its_oxygens_on_Si": 0.11, "share_of_its_oxygens_on_Hf": 0.89}, "Ce": {"effective_coordination_number": 4.53, "oxygen_bond_angstrom": 2.185, "share_of_its_oxygens_on_Si": 0.39, "share_of_its_oxygens_on_Hf": 0.52}}, "Si_O_Si_bridges": 42, "oxygens_on_one_Si": 12, "O_O_bonds": 0}, "structure_from_the_learned_potentials": {"cell_angstrom": [10.5, 10.5, 29.0], "elements": "O Si O O O O O O Si Si O O O Si O O O Si O O Si O O O Si Si O Si Si Si Si O O O O O O Si Si O Si O Si O O O O O Si Si O O O Si O O O Si O O Si O Si O O Si Si O O O O O Hf O O O Hf O O O O O O O O O Hf O Hf O O O O O O O Hf O O O O O Hf O Hf O O O Hf O Hf Hf Hf O O O Hf O Hf Hf O O O Hf Hf O Hf O Hf O O Hf O O O Hf O Hf Hf Hf O Hf O O O O O Al O Ce O O Ce O O O O O Ce O Ce Al O O Ce Ce O", "tags": "11000011000111110101000110110001100010001001010111000100100101010110100021211122221122221212212211122111121222221212111121122122212211111212211111111111111111111111111", "positions_angstrom": [[0.33, 0.792, 15.168], [0.801, 1.103, 9.167], [7.84, 9.416, 5.537], [8.157, 5.403, 7.326], [1.144, 0.239, 5.784], [3.814, 4.537, 5.524], [4.525, 8.146, 10.897], [7.029, 0.844, 9.443], [5.002, 1.686, 6.06], [2.759, 5.348, 6.487], [5.724, 2.92, 5.314], [5.948, 10.25, 11.883], [4.553, 0.063, 9.619], [4.628, 9.771, 11.086], [9.038, 7.709, 18.455], [0.356, 7.0, 13.889], [7.448, 3.324, 8.835], [9.562, 5.392, 11.195], [1.737, 1.59, 7.906], [3.254, 10.114, 11.905], [8.158, 5.497, 5.699], [0.932, 2.723, 5.586], [3.029, 6.828, 5.906], [9.312, 5.075, 9.655], [0.475, 7.032, 12.302], [9.995, 9.21, 8.59], [9.673, 8.825, 10.1], [0.757, 1.175, 13.702], [6.322, 9.556, 6.103], [4.019, 7.942, 6.521], [8.679, 4.283, 8.377], [5.318, 5.793, 9.863], [10.398, 8.568, 16.045], [1.177, 5.092, 6.386], [6.14, 9.698, 7.721], [0.122, 8.522, 5.541], [4.372, 8.139, 17.995], [4.744, 5.787, 8.383], [5.435, 4.437, 5.768], [9.903, 0.354, 8.639], [8.77, 2.723, 12.505], [5.652, 0.36, 5.443], [0.051, 3.935, 6.164], [5.989, 6.273, 12.246], [9.838, 3.474, 7.558], [6.114, 2.816, 11.054], [8.956, 8.503, 7.577], [1.499, 10.438, 10.1], [1.708, 9.762, 11.55], [7.283, 2.302, 10.105], [4.578, 7.365, 7.958], [5.369, 8.294, 5.689], [9.338, 4.465, 5.21], [5.708, 7.031, 10.864], [8.583, 6.984, 5.299], [2.973, 9.179, 6.431], [0.777, 2.402, 10.144], [1.333, 9.26, 6.388], [5.412, 1.902, 7.605], [0.729, 5.49, 11.607], [9.041, 8.372, 5.955], [0.698, 10.411, 12.651], [1.845, 1.586, 6.286], [7.414, 8.554, 16.603], [5.596, 4.886, 7.33], [6.054, 6.166, 13.856], [5.702, 0.524, 8.57], [3.397, 1.702, 5.877], [9.385, 6.918, 11.746], [3.217, 5.222, 8.07], [0.969, 8.95, 7.944], [6.674, 5.241, 5.069], [6.491, 7.755, 23.504], [8.608, 9.03, 13.412], [10.447, 6.016, 23.878], [7.54, 6.472, 14.416], [3.81, 0.801, 16.233], [9.182, 2.325, 20.156], [2.389, 9.513, 23.925], [5.194, 9.504, 23.874], [2.708, 4.257, 22.101], [10.488, 4.268, 21.914], [4.872, 2.185, 15.08], [2.282, 9.942, 16.631], [2.39, 6.007, 23.919], [7.963, 0.758, 22.113], [6.489, 0.756, 23.501], [7.635, 9.509, 23.931], [10.324, 4.136, 19.761], [10.494, 0.76, 21.917], [6.587, 9.307, 19.542], [10.44, 2.52, 23.868], [2.713, 0.758, 22.11], [4.946, 9.899, 15.501], [5.244, 7.75, 21.916], [7.966, 7.762, 22.12], [2.763, 9.478, 18.678], [9.568, 6.018, 16.2], [5.902, 6.12, 16.769], [5.237, 4.254, 21.908], [2.383, 2.512, 23.92], [8.886, 3.968, 18.344], [5.634, 0.727, 19.735], [9.28, 9.599, 20.219], [2.576, 2.932, 18.743], [10.496, 7.774, 21.925], [3.951, 4.442, 18.379], [7.96, 4.264, 22.108], [3.828, 6.007, 22.391], [7.631, 2.509, 23.919], [9.078, 6.012, 22.404], [1.24, 4.261, 23.498], [5.276, 7.644, 19.792], [5.243, 0.751, 21.913], [1.519, 7.718, 18.437], [5.193, 6.0, 23.87], [8.188, 9.567, 18.273], [7.338, 0.97, 18.411], [10.492, 7.9, 19.815], [5.463, 8.156, 16.199], [5.188, 2.508, 23.867], [3.724, 3.653, 11.992], [10.025, 0.08, 17.91], [1.246, 7.762, 23.508], [1.24, 0.761, 23.502], [4.138, 6.057, 20.347], [3.829, 9.508, 22.396], [7.636, 6.005, 23.929], [9.073, 2.513, 22.394], [6.589, 6.089, 19.532], [10.445, 9.52, 23.888], [3.824, 2.508, 22.39], [4.018, 2.527, 20.18], [7.031, 7.845, 10.438], [4.105, 9.495, 20.267], [9.108, 7.676, 14.807], [1.326, 9.502, 20.154], [6.486, 4.257, 23.496], [0.281, 0.756, 19.816], [9.082, 9.513, 22.408], [2.714, 7.76, 22.113], [5.38, 4.314, 19.763], [1.142, 2.637, 20.168], [5.588, 4.631, 14.22], [5.041, 7.25, 14.495], [2.176, 1.921, 13.493], [8.587, 1.956, 11.058], [0.507, 10.143, 16.443], [9.732, 6.016, 20.293], [4.624, 4.286, 16.319], [8.864, 4.319, 12.15], [1.431, 8.143, 11.65], [8.073, 9.366, 11.459], [6.445, 3.784, 17.959], [1.987, 0.911, 18.69], [1.202, 4.525, 18.373], [4.479, 0.517, 18.095], [10.254, 2.344, 13.06], [5.432, 2.571, 13.092], [6.512, 2.577, 20.17], [1.854, 3.321, 11.762], [7.755, 2.65, 18.884], [3.021, 2.637, 16.79], [7.576, 2.392, 13.486], [1.16, 6.355, 16.668], [7.84, 5.825, 17.632], [2.839, 5.615, 15.935]]}, "structure_after_r2SCAN": {"cell_angstrom": [10.5, 10.5, 29.0], "elements": "O Si O O O O O O Si Si O O O Si O O O Si O O Si O O O Si Si O Si Si Si Si O O O O O O Si Si O Si O Si O O O O O Si Si O O O Si O O O Si O O Si O Si O O Si Si O O O O O Hf O O O Hf O O O O O O O O O Hf O Hf O O O O O O O Hf O O O O O Hf O Hf O O O Hf O Hf Hf Hf O O O Hf O Hf Hf O O O Hf Hf O Hf O Hf O O Hf O O O Hf O Hf Hf Hf O Hf O O O O O Al O Ce O O Ce O O O O O Ce O Ce Al O O Ce Ce O", "tags": "11000011000111110101000110110001100010001001010111000100100101010110100021211122221122221212212211122111121222221212111121122122212211111212211111111111111111111111111", "positions_angstrom": [[0.223, 0.956, 15.129], [0.792, 1.114, 9.165], [7.84, 9.416, 5.537], [8.157, 5.403, 7.326], [1.144, 0.239, 5.784], [3.814, 4.537, 5.524], [4.444, 8.138, 10.844], [7.008, 0.842, 9.449], [5.002, 1.686, 6.06], [2.759, 5.348, 6.487], [5.724, 2.92, 5.314], [5.901, 10.196, 11.844], [4.52, 0.072, 9.601], [4.566, 9.756, 11.053], [8.824, 7.835, 18.388], [0.187, 7.076, 13.931], [7.448, 3.324, 8.835], [9.491, 5.442, 11.196], [1.737, 1.59, 7.906], [3.216, 10.116, 11.905], [8.158, 5.497, 5.699], [0.932, 2.723, 5.586], [3.029, 6.828, 5.906], [9.315, 5.084, 9.652], [0.344, 7.096, 12.35], [9.995, 9.21, 8.59], [9.662, 8.826, 10.093], [0.702, 1.284, 13.668], [6.322, 9.556, 6.103], [4.019, 7.942, 6.521], [8.679, 4.283, 8.377], [5.29, 5.777, 9.869], [10.215, 8.735, 16.03], [1.177, 5.092, 6.386], [6.14, 9.698, 7.721], [0.122, 8.522, 5.541], [4.192, 8.239, 17.895], [4.744, 5.787, 8.383], [5.435, 4.437, 5.768], [9.903, 0.354, 8.639], [8.727, 2.788, 12.48], [5.652, 0.36, 5.443], [0.051, 3.935, 6.164], [5.966, 6.352, 12.221], [9.838, 3.474, 7.558], [6.062, 2.793, 11.04], [8.956, 8.503, 7.577], [1.48, 10.451, 10.104], [1.656, 9.801, 11.569], [7.252, 2.309, 10.098], [4.578, 7.365, 7.958], [5.369, 8.294, 5.689], [9.338, 4.465, 5.21], [5.658, 7.056, 10.82], [8.583, 6.984, 5.299], [2.973, 9.179, 6.431], [0.759, 2.418, 10.14], [1.333, 9.26, 6.388], [5.412, 1.902, 7.605], [0.633, 5.545, 11.67], [9.041, 8.372, 5.955], [0.656, 10.51, 12.639], [1.845, 1.586, 6.286], [7.251, 8.682, 16.492], [5.596, 4.886, 7.33], [5.944, 6.232, 13.828], [5.687, 0.522, 8.564], [3.397, 1.702, 5.877], [9.278, 6.966, 11.737], [3.217, 5.222, 8.07], [0.969, 8.95, 7.944], [6.674, 5.241, 5.069], [6.277, 7.861, 23.416], [8.533, 9.102, 13.376], [10.233, 6.122, 23.79], [7.402, 6.57, 14.434], [3.659, 0.884, 16.158], [8.978, 2.43, 20.069], [2.175, 9.618, 23.837], [4.98, 9.61, 23.786], [2.494, 4.363, 22.013], [10.274, 4.374, 21.826], [4.805, 2.282, 15.094], [2.114, 10.044, 16.569], [2.176, 6.112, 23.831], [7.749, 0.864, 22.025], [6.275, 0.861, 23.413], [7.421, 9.615, 23.843], [10.124, 4.232, 19.674], [10.28, 0.865, 21.829], [6.393, 9.406, 19.447], [10.225, 2.626, 23.78], [2.499, 0.863, 22.022], [4.753, 9.97, 15.377], [5.03, 7.855, 21.828], [7.752, 7.868, 22.032], [2.566, 9.57, 18.602], [9.429, 6.153, 16.22], [5.748, 6.231, 16.731], [5.023, 4.36, 21.82], [2.169, 2.617, 23.832], [8.676, 4.065, 18.261], [5.439, 0.831, 19.666], [9.079, 9.715, 20.125], [2.376, 3.021, 18.645], [10.282, 7.879, 21.837], [3.732, 4.543, 18.303], [7.746, 4.369, 22.02], [3.614, 6.112, 22.303], [7.416, 2.614, 23.831], [8.864, 6.118, 22.316], [1.026, 4.367, 23.41], [5.074, 7.747, 19.712], [5.029, 0.857, 21.825], [1.33, 7.799, 18.374], [4.978, 6.106, 23.782], [7.997, 9.701, 18.197], [7.132, 1.085, 18.33], [10.29, 8.004, 19.733], [5.296, 8.248, 16.108], [4.974, 2.613, 23.779], [3.687, 3.71, 11.991], [9.826, 0.238, 17.836], [1.032, 7.868, 23.42], [1.026, 0.867, 23.414], [3.92, 6.17, 20.25], [3.615, 9.614, 22.308], [7.421, 6.111, 23.841], [8.859, 2.618, 22.306], [6.386, 6.19, 19.478], [10.231, 9.626, 23.8], [3.61, 2.614, 22.302], [3.815, 2.623, 20.082], [6.959, 7.878, 10.352], [3.91, 9.597, 20.177], [8.933, 7.813, 14.849], [1.123, 9.606, 20.067], [6.272, 4.362, 23.408], [0.089, 0.867, 19.743], [8.868, 9.618, 22.32], [2.5, 7.866, 22.025], [5.163, 4.418, 19.69], [0.95, 2.753, 20.08], [5.513, 4.681, 14.164], [4.872, 7.28, 14.43], [2.144, 1.994, 13.471], [8.558, 2.0, 11.048], [0.343, 10.298, 16.405], [9.519, 6.111, 20.167], [4.483, 4.367, 16.274], [8.743, 4.379, 12.125], [1.329, 8.196, 11.717], [8.011, 9.382, 11.403], [6.224, 3.879, 17.891], [1.796, 1.007, 18.617], [0.988, 4.628, 18.261], [4.31, 0.613, 18.007], [10.232, 2.462, 13.004], [5.421, 2.636, 13.109], [6.318, 2.689, 20.104], [1.836, 3.388, 11.737], [7.545, 2.757, 18.806], [2.845, 2.711, 16.698], [7.558, 2.419, 13.482], [1.033, 6.412, 16.623], [7.678, 5.936, 17.614], [2.677, 5.649, 15.813]]}, "run_times": ["melt and quench of 2 cells with the learned potential PET-MAD, 64 runs (167 atoms): 2,063 to 5,557 s each on 4 vCPUs (AMD EPYC, Intel Xeon).", "r²SCAN relaxation, 128 runs (167 atoms): 404 to 10,695 s each on 16 vCPUs (AMD EPYC, Intel Xeon).", "HSE06 single point, 3 runs (167 atoms): 471 to 1,102 s each on 16 vCPUs (AMD EPYC, Intel Xeon)."]}